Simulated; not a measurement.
{"formula": "Co9S8", "space_group": "Fm-3m", "property": "electron–phonon coupling and superconductivity", "method": {"name": "An attempt at harmonic phonons and their coupling to the electrons by linear response in r²SCAN, without spin–orbit coupling, and then at the isotropic Eliashberg equations, with an assumed μ* of 0.13, the conventional value (arXiv:cond-mat/9604124), which we take at the phonons' root mean square energy", "program": "dft", "known_error": "In our tests on 39 superconductors it gave 0.3 to 5.5 times the measured transition temperature, and typically 1.3 times, on 20 its λ was typically 1.5 times the value inferred from experiment, and a few metals that hardly superconduct, or don't, got transitions of up to 12 K."}, "notes": ["The remaining notes are on the crystal's structure and ground state.", "r²SCAN puts the magnetic metals Cr, Fe and Co too low in energy beside many of their compounds, so this crystal's energy above the hull may be too high."], "caution": "Some of these results are doubtful; see the notes after them.", "values": {"electron_phonon_coupling_lambda": null, "superconducting_temperature_K": null}, "structure": {"cell": {"a": 9.724}, "sites": [["Co", "4a", 0, 0, 0], ["Co", "32f", 0.3738, 0.3738, 0.3738], ["S", "8c", 0.25, 0.25, 0.25], ["S", "24e", 0.2387, 0, 0]], "relaxed_in": "r²SCAN", "starting_structure": "a measured one from the Crystallography Open Database"}, "ground_state": {"method": "r²SCAN", "program": "dft", "energy_above_hull_meV_per_atom": 50, "magnetic_order": "antiferromagnetic", "kind_of_order_is_decided_in_this_method": false}, "notes_on_the_results": {"notes": ["No value is given. The ground state has moments, which a run in PBEsol didn't keep, and this calculation is of the crystal without them.", "The run's numbers follow all the same. They may be far off.", "The DFT code relaxed the crystal again in r²SCAN, where its volume is 0.3% smaller. Linear response gave its harmonic phonons and their coupling to the electrons, on a mesh that stands for a supercell 14 Å wide. The electrons' smearing of 0.4 eV, with which the phonons were calculated, can hide a weak charge-density wave. For the sums over the Fermi surface, the phonons and their coupling were interpolated onto a much denser mesh.", "Coupling: λ = 0.11, with 0.29 states per eV per atom at r²SCAN's Fermi level. The phonons that couple have a logarithmic mean of 26.4 meV and a root mean square of 32.5 meV, so λ⟨ω²⟩ = 121 meV². That product goes inversely as the mass of the atoms that move, so it weighs light atoms most, and compares the strength of scattering only between crystals of like masses. The highest phonon is 59.0 meV.", "Phonons under 27.3 meV give half of λ. By wavevector, the 46% of the zone that couples most strongly gives half. The three lowest of the 51 branches give 10%. By the atoms that move, Co gives 0.07 and S gives 0.04.", "Transition: the isotropic Eliashberg equations give none down to 0.1 K with an assumed repulsion of μ* = 0.13, or even 0.10.", "The coupling makes the electrons 1 + λ = 1.11 times as heavy, and with that their heat capacity over the temperature is γ = 12.90 mJ/(mol K²) per formula unit. The bands alone give a plasma energy of E = 2.2 eV and a Fermi speed of v = 0.30 × 10⁶ m/s, in the mean over directions. With no isotropic transition, no gap, penetration depth or coherence length is given.", "With an eighth of the points on the mesh for the Fermi surface, λ comes out 1% higher. The full mesh's density of states is within 3% of the converged one. The phonons' own mesh wasn't refined.", "The remaining notes are on the crystal's structure and ground state.", "Its volume ends 6% smaller than in the measured structure from which it began, which is beyond the usual error.", "An atom of Co has a shortest bond of 2.32 Å, against 2.48 in the starting structure. So it may have ended in a lower spin state than the real crystal's, and then the structure, moments and gap aren't the real one's.", "Learned potentials relaxed some other structures of this formula and put them higher, and DFT didn't calculate them, so one may still be lower.", "The magnetic order is undecided, since the lowest states are too close to rank with confidence. DFT often gives a metal weak moments that the real one lacks, so this one's may not be real."]}, "run_times": {"this_property": ["r²SCAN single point, 2 runs (17 atoms): 8 s (4×4×4 k-mesh) and 10 s (7×7×7 k-mesh) on 4 vCPUs (AMD EPYC).", "r²SCAN relaxation (17 atoms, 6×6×6 k-mesh, 5 steps): 9 s on 16 vCPUs (AMD EPYC).", "r²SCAN DFPT electron–phonon coupling with its ground state, Boltzmann resistivity and Eliashberg equations (17 atoms, 4×4×4 k-mesh, 2×2×2 q-mesh, 12×12×12 fine k- and q-mesh): 9.3 min on 60 vCPUs (AMD EPYC).", "Together these used 9.3 vCPU-hours."]}}